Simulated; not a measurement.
{"formula": "RbCdGeAs2", "space_group": "P-1", "property": "band gap", "method": {"name": "HSE06, without phonons or spin–orbit coupling, but for the values that name the coupling", "program": "dft", "known_error": "In our tests on 150 semiconductors to which it gave 1 to 4 eV, HSE06 missed the measured gap by 0.3 eV on average, and was up to about 1 eV too narrow in ionic ones."}, "notes": ["Coordinates of k are in the reciprocal axes of the conventional cell."], "structure": {"cell": {"a": 8.245, "b": 8.446, "c": 8.75, "alpha": 71.27, "beta": 75.53, "gamma": 73.67}, "sites": [["Rb", "2i", 0.0472, 0.2281, 0.1783], ["Rb", "2i", 0.0604, 0.1947, 0.6876], ["Cd", "2i", 0.4726, 0.8259, 0.6686], ["Cd", "2i", 0.4947, 0.8984, 0.1863], ["Ge", "2i", 0.3455, 0.5513, 0.5254], ["Ge", "2i", 0.4562, 0.5858, 0.0989], ["As", "2i", 0.2608, 0.445, 0.3308], ["As", "2i", 0.2677, 0.8674, 0.4637], ["As", "2i", 0.2795, 0.4088, 0.8172], ["As", "2i", 0.3008, 0.8715, 0.966]], "relaxed_in": "r²SCAN+rVV10", "starting_structure": "a measured one from the Crystallography Open Database"}, "values": {"band_gap_eV": 1.35, "gap_type": "indirect", "valence_top_at": "zone-boundary point k = (0, 0.5, 0)", "conduction_bottom_at": "Γ", "least_direct_gap_eV": 1.44, "least_direct_gap_at": "Γ", "band_gap_with_spin_orbit_eV": 1.34}, "ground_state": {"method": "r²SCAN+rVV10", "program": "dft", "energy_above_hull_meV_per_atom": 0, "band_gap_eV": 1.04, "magnetic_order": "none"}, "notes_on_the_results": {"notes": ["The gap with spin–orbit coupling is HSE06's, less the 0.01 eV that the coupling takes from the gap in r²SCAN on this structure."]}, "run_times": {"this_property": ["HSE06 single point with band energies (20 atoms, 3×3×3 k-mesh, bands at 5 k-points): 39 s on 32 vCPUs (AMD EPYC).", "r²SCAN single point, 2 runs (20 atoms): 10 s (3×3×3 k-mesh) and 20 s (80 k-points) on 16 vCPUs (AMD EPYC).", "r²SCAN single point with band energies, 2 runs (20 atoms, 3×3×3 k-mesh): 18 s (bands at 22 k-points) and 22 s (bands at 52 k-points) on 16 vCPUs (AMD EPYC).", "r²SCAN+SOC single point with band energies (20 atoms, 3×3×3 k-mesh, with a search for the band edges over many further k-points): 40 s on 16 vCPUs (AMD EPYC).", "Together these used 50 vCPU-minutes.", "Of these, the runs added for a study of the band edges with spin–orbit coupling (methods run: r²SCAN, r²SCAN+SOC) used 29 vCPU-minutes.", "A calculation may also rest on runs that weren't added for it."]}}